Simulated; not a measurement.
{"formula": "CaSn3", "space_group": "Pm-3m", "property": "phonon-limited electrical resistivity", "method": {"name": "An attempt at harmonic phonons and their coupling to the electrons by linear response in r²SCAN, without spin–orbit coupling", "program": "dft", "known_error": "In our tests, several metals that have been made had an imaginary phonon in PBEsol, and of the 48 that didn't, three had one in r²SCAN."}, "notes": ["The remaining notes are on the crystal's structure and ground state.", "r²SCAN puts grey tin, the reference for Sn, about 0.1 eV per atom too far below white tin, the metal (against the real difference in Mehl et al., arXiv:2010.07168). So a metal's formation energy can be about 0.1 eV too high for each Sn atom, as our fit to measured intermetallics also finds, with a wide scatter. That changes its energy above the hull only where elemental Sn is a competing phase."], "caution": "The crystal's structure or ground state is in some doubt; see the notes after the results.", "values": {"resistivity_300K_microohm_cm": null}, "structure": {"cell": {"a": 4.739}, "sites": [["Ca", "1a", 0, 0, 0], ["Sn", "3c", 0, 0.5, 0.5]], "relaxed_in": "r²SCAN", "starting_structure": "a measured one from the Crystallography Open Database"}, "ground_state": {"method": "r²SCAN", "program": "dft", "energy_above_hull_meV_per_atom": 53, "magnetic_order": "none"}, "notes_on_the_results": {"notes": ["No value is given. In r²SCAN it has an imaginary harmonic phonon, of 5.9i meV at Γ. The crystal may distort, or be held by its atoms' own motion, or the functional may be wrong. Over the three modes of that frequency, Sn has 79% of the atoms' mean square displacement and Ca 21%. Of the mean square motion between Sn and its nearest neighbours (Ca and Sn), 38% is along the bonds and the rest across them. The run stops at the first phonon past about 2.5i meV, so any that it hadn't reached may be more strongly imaginary.", "The remaining notes are on the crystal's structure and ground state.", "Learned potentials relaxed some other structures of this formula and put them higher, and DFT didn't calculate them, so one may still be lower."]}, "run_times": {"this_property": ["r²SCAN single point (4 atoms, 5×5×5 k-mesh): 3 s on 4 vCPUs (AMD EPYC 9R45).", "r²SCAN relaxation, 2 runs (4 atoms, 4 steps): 7 s (500 k-points) and 9 s (2,048 k-points) on 4 vCPUs.", "r²SCAN DFPT electron–phonon coupling with its ground state, Boltzmann resistivity and Eliashberg equations, stopped early after an imaginary phonon (4 atoms, 9×9×9 k-mesh, 3×3×3 q-mesh): 52 s on 16 vCPUs (AMD EPYC).", "Together these used 15 vCPU-minutes."]}}